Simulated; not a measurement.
{"formula": "CaEuPd4Tl2", "space_group": "P-6m2", "property": "electric field gradients and quadrupole couplings", "method": {"name": "r²SCAN", "program": "our DFT code", "known_error": "In our tests on 74 crystals, none a known magnet or with a U, 83 quadrupole couplings lay typically 10% from the measured ones, but small ones can be far off, and in four salts with nearly degenerate d orbitals Fe's Mössbauer splittings were mostly 1.6 to 3 times too large."}, "notes": ["The gradients are for atoms at rest. Vzz is the tensor's principal value of largest size. A coupling is the size of eQVzz/h, for the isotope's tabulated quadrupole moment Q (Stone, IAEA, INDC(NDS)-0833, 2021). A site's number counts its element's sites in the structure's order.", "Spin–orbit coupling is left out, which can move the gradients at and beside Eu and Tl. In our tests it moved some heavy elements' by next to nothing, and Bi's in Bi₂Se₃ by over half.", "We haven't compared a gradient at Eu with measurement, so the known error doesn't cover it.", "We haven't compared a gradient at Tl with measurement, so the known error doesn't cover it.", "The gradients are those of the magnetic state, whose order, uneven filling of the orbitals or slight distortion can give a site a gradient or an asymmetry that the structure's symmetry forbids. Where it makes a site's atoms differ, the largest is given. An NQR line leaves out the hyperfine field of that order, which would split it.", "The remaining notes are on the crystal's structure and ground state.", "r²SCAN puts Eu's filled 4f levels too high, which narrows the gap of a compound of divalent Eu or closes it, and its volume can be 5% too small. It also binds trivalent Eu too weakly, by about 0.6 eV for each Eu atom beyond its usual error, in our test against measurement.", "r²SCAN can choose the wrong magnetic order in a metal."], "caution": "Some of these results are doubtful; see the notes after them.", "values": {"sites": {"Ca": {"Vzz_1e21_V_per_m2": -1.46, "asymmetry": 0.0, "Vzz_axis": "along c (towards a neighbouring Pd)", "isotope": "43Ca", "quadrupole_coupling_size_MHz": 1.44, "highest_NQR_line_MHz": 0.309}, "Eu": {"Vzz_1e21_V_per_m2": -7.04, "asymmetry": 0.0, "isotope": "151Eu", "quadrupole_coupling_size_MHz": 154, "highest_NQR_line_MHz": 46.1}, "Pd1": {"Vzz_1e21_V_per_m2": null}, "Pd2": {"Vzz_1e21_V_per_m2": -0.59, "asymmetry": 0.0, "isotope": "105Pd", "quadrupole_coupling_size_MHz": 9.45, "highest_NQR_line_MHz": 2.83}, "Tl": {"Vzz_1e21_V_per_m2": 38.9, "asymmetry": 0.0}}}, "structure": {"cell": {"a": 4.682, "c": 9.033}, "sites": [["Ca", "1a", 0, 0, 0], ["Eu", "1d", "1/3", "2/3", 0.5], ["Pd", "2g", 0, 0, 0.33], ["Pd", "2h", "1/3", "2/3", 0.1626], ["Tl", "2i", "2/3", "1/3", 0.2448]], "relaxed_in": "r²SCAN", "starting_structure": "a calculated one from the Open Quantum Materials Database"}, "ground_state": {"method": "r²SCAN", "program": "our DFT code", "energy_above_hull_meV_per_atom": 12, "magnetic_order": "ferromagnetic", "kind_of_order_is_decided_in_this_method": false}, "notes_on_the_results": {"notes": ["In 10²¹ V/m², Vzz comes out as +0.17 (asymmetry 0.00) at Pd1. That isn't given as a value, since it changes much with the k-points.", "The gradient at Pd2 is what is left of large parts that cancel. In our repeats of gradients over 0.3 × 10²¹ V/m² that passed our other checks, our DFT code's and VASP's sizes differed by over a quarter at 3 of 36 sites of Pd and 12 of 55 of Pt.", "At Eu, Pd2 and Tl, a coarser mesh of k-points may change the gradient by up to a quarter, or by 0.04 × 10²¹ V/m² where it is small.", "The remaining notes are on the crystal's structure and ground state.", "The magnetic order is undecided, since the lowest states are too close to rank with confidence.", "Spin–orbit coupling takes the ground state's density of states at the Fermi level from 0.54 to 0.68 per eV per atom."]}, "run_times": {"this_property": ["Our DFT code, r²SCAN single point with electric field gradients, 3 runs (8 atoms, spin-polarised): from 58 s to 2.9 min (both of those: 1,372 k-points) on 16 vCPUs (AMD EPYC), summing to 5.1 min."]}}